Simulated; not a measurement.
{"formula": "Ti3VPd12", "space_group": "P4/mmm", "property": "plasma frequency and Fermi velocity", "method": {"name": "r²SCAN", "program": "The DFT code and BoltzTraP2 26.3.1", "known_error": "In our tests on 28 metals, its plasma frequencies missed the measured ones by 13% in the median and were mostly too high, most of all in the magnets Fe and FeSn, at 1.7 and 2.6 times the measured."}, "notes": ["BoltzTraP2 interpolated the bands from 598 irreducible k-points. The sums over the Fermi surface are at 300 K, without spin–orbit coupling. The plasma frequency is Drude's, unscreened. All electrons are taken to have one mean free path λ, which isn't calculated. Correlations that make electrons heavier are left out.", "These are the figures of the magnetic order that is given, and can change much with that order.", "The remaining notes are on the crystal's structure and ground state.", "r²SCAN can give a metal moments that are too large, or that the real one lacks, and can choose the wrong order."], "caution": "The crystal's structure or ground state is in some doubt; see the notes after the results.", "structure": {"cell": {"a": 3.892, "c": 15.575}, "sites": [["Ti", "1a", 0, 0, 0], ["Ti", "2g", 0, 0, 0.2524], ["V", "1b", 0, 0, 0.5], ["Pd", "1c", 0.5, 0.5, 0], ["Pd", "1d", 0.5, 0.5, 0.5], ["Pd", "2h", 0.5, 0.5, 0.2489], ["Pd", "4i", 0, 0.5, 0.1244], ["Pd", "4i", 0, 0.5, 0.3733]], "relaxed_in": "r²SCAN", "starting_structure": "a calculated one from the Alexandria database"}, "values": {"plasma_frequency_eV": 2.83, "rms_fermi_velocity_1e5_m_per_s": 4.81, "resistivity_times_mean_free_path_1e-16_ohm_m2": 36.4, "lowest_plasma_frequency_eV": 2.44, "highest_plasma_frequency_eV": 3.01, "resistivity_times_mean_free_path_along_best_axis_1e-16_ohm_m2": 31.2, "resistivity_times_mean_free_path_along_worst_axis_1e-16_ohm_m2": 54.3, "spin_polarisation_of_current_percent": 5}, "ground_state": {"method": "r²SCAN", "program": "dft", "energy_above_hull_meV_per_atom": 0, "magnetic_order": "ferromagnetic", "kind_of_order_is_decided_in_this_method": false}, "notes_on_the_results": {"notes": ["The plasma frequency is 3.01 eV in the ab plane and 2.44 along c, with a root mean square of 2.83.", "The resistivity times λ is 31.2 × 10⁻¹⁶ Ω m² in the ab plane and 54.3 along c, with a harmonic mean of 36.4.", "The mean plasma frequency is 2.06 eV for the majority spin and 1.95 eV for the minority spin, which add in squares. In these sums the two spins have 0.15 and 0.04 states per eV and atom, with root-mean-square velocities of 3.96 and 6.96 × 10⁵ m/s. With one relaxation time, the current's spin polarisation is 5%, in favour of the majority spin.", "The remaining notes are on the crystal's structure and ground state.", "The magnetic order is undecided, since the lowest states are too close to rank with confidence."]}, "run_times": {"this_property": ["r²SCAN single point with band energies, 12 runs (16 atoms, 1,152 k-points, spin-polarised): from 44 s to 3.3 min (both of those: bands at 160 k-points) on 16 vCPUs, summing to 23 min.", "BoltzTraP2, band interpolation and Boltzmann transport, 4 runs (16 atoms, 28 bands): from 6 s (44 irreducible k-points) to 14 s (598 irreducible k-points) on 4 vCPUs (Intel Xeon), summing to 37 s.", "Together these used 6.2 vCPU-hours."]}}